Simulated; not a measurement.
{"formula": "La6WO12", "space_group": "R-3", "property": "point defect", "of": {"defect": "Gd on La's site"}, "method": {"name": "r²SCAN supercell at one k-point, searched from several starting structures in PBEsol, relaxed in VASP, given its energies by single points in our DFT code, corrected for its size, and set against HSE06's band edges, with the 4f electrons of Gd held in the core, as many as Gd³⁺ has, but only in VASP", "program": "VASP 6.6.1 for the supercells' structures, with our DFT code for their energies, our DFT code for the band edges and the permittivity, and pydefect 0.10.1 for the correction", "known_error": "This sort of defect wasn't checked systematically, but donors' levels deeper than 0.1 eV were 0.4 eV from measured ones on average, and anion vacancies' 0.6 eV; any level at which the 4f shell of Gd gains or loses an electron is missing, and so is any charge that needs one, and localised holes were up to 0.8 eV too deep; formation energies were 0.5 eV off for Schottky and Frenkel pairs, nearly all in halides, and a like calculation of neutral oxygen vacancies was 0.8 eV off. All those tests but the oxygen vacancies' had VASP's energies for the supercells, and not our DFT code's. The cells weren't relaxed again in our DFT code, which would usually change the energies only slightly. A capture's relaxation and emission peak are more sensitive to that."}, "notes": ["Charges from +4 to −2 were calculated, in a supercell of 57 atoms whose images lie 9.9 Å apart. There, at one mean-value k-point, away from Γ, VASP relaxed 21 defect structures with PBEsol, and then, with r²SCAN, the best at each charge that the defect held. A relaxation stops, often at its first step in the second functional, once it is predicted to gain under 4 meV more in the first or 8 meV in the second, and that gain is counted. One that runs out of steps may have up to 50 meV left. The size correction (after Kumagai and Oba) uses a static permittivity of 20 to 29 by axis.", "The remaining notes are on the crystal's structure and ground state.", "In a wide-gap oxide of Ti, V, Nb, Ta, Mo or W, the gap in r²SCAN is typically 0 to 15% below the measured edge of absorption, by our tests."], "structure": {"cell": {"a": 10.305, "c": 9.935}, "sites": [["La", "18f", 0.0477, 0.7916, 0.6487], ["W", "3a", 0, 0, 0], ["O", "18f", 0.0372, 0.8095, 0.4045], ["O", "18f", 0.04, 0.8649, 0.8937]], "relaxed_in": "r²SCAN", "starting_structure": "a calculated one from the Alexandria database"}, "values": {"host_band_gap_eV": 4.57, "stable_charges": [2, 1, 0], "further_charges_may_be_stable": true, "transition_levels": [{"charges": "+2/+1", "above_valence_band_eV": 0.78, "below_conduction_band_eV": 3.79}, {"charges": "+1/0", "above_valence_band_eV": 0.9, "below_conduction_band_eV": 3.67, "kind": "hole localised at the defect"}], "formation_energy_with_fermi_level_at_valence_band_top_eV": {"+2": null, "+1": -0.76, "0": 0.15}, "formation_energy_with_fermi_level_in_mid_gap_eV": 0.15, "growth_for_these_energies": {"favours_the_defect": "most", "chemical_potentials_from_elements_at_0_K_eV": {"Gd": -3.81, "La": -3.77}, "in_equilibrium_with": ["solid Gd₆WO₁₂ from the Materials Project"]}, "unpaired_electrons_outside_4f_shells": {"+2": null, "+1": 1, "0": 0}, "capture_of_a_carrier": {"charge_before": 1, "captures": "electron", "zero_phonon_line_eV": 3.67, "relaxation_energy_eV": 1.3, "mean_phonon_energy_meV": 47, "huang_rhys_factor": 27.5, "classical_barrier_to_nonradiative_capture_eV": 1.07, "emission_peak_if_radiative_eV": 2.36, "emission_width_at_300_K_eV": 0.69}}, "ground_state": {"method": "r²SCAN", "program": "our DFT code", "energy_above_hull_meV_per_atom": 0, "magnetic_order": "none"}, "notes_on_the_results": {"notes": ["Aligned by the mean electrostatic potential, HSE06's valence-band top lies 0.66 eV below r²SCAN's, and its conduction-band bottom 0.42 eV above r²SCAN's, whose gap is 3.49 eV with the supercell's settings. These values leave out spin–orbit coupling, which narrows the ground state's gap by 0.10 eV. Unless it is said below, a deep level stays put while those edges move, so its depth changes by that edge's shift.", "The formation energies and levels are from single points in our DFT code with r²SCAN, at the same k-point, on the structures that VASP relaxed: the perfect cell's and the defect's at charges of +4, +3, +2, +1 and 0. The elements' energies are our DFT code's too, as the chemical potentials are. The structures, the spins, the orbitals that decide which states count, the trapped hole's binding and the relaxation that follows a capture are VASP's. So are r²SCAN's own gap and band edges above, and the energy by which the perfect crystal traps a carrier, which therefore compares only roughly with the energies here. In our DFT code, Gd's seven 4f electrons are in the valence, with their spins parallel to any others.", "At the level (+1/0) the hole is localised on a pair of O that were 2.78 Å apart. Its energy is taken from the orbital that it empties, in the distorted cell with that orbital filled, since r²SCAN would spread it out, and moves with the valence-band top from r²SCAN to HSE06.", "At a charge of 0, it has 7 O at 2.25 to 2.81 Å, where La had 7 O at 2.33 to 2.77 Å. At a charge of +2, it has 7 O at 2.18 to 2.57 Å, where La had 7 O at 2.33 to 2.77 Å, and lies 0.3 Å off the site, and one O atom has moved 0.8 Å off its site, and two O have formed a bond of 1.53 Å. At a charge of +3, with one unpaired electron and 62% of the atoms' spin on two O, it has 7 O at 2.15 to 2.47 Å, where La had 7 O at 2.33 to 2.77 Å, and lies 0.4 Å off the site, and one O atom has moved 1.0 Å off its site, and two O have formed a bond of 1.42 Å. At a charge of +1 the defect has the localised hole. It is shared by two O, which close from 2.78 to 2.42 Å and hold 42% and 37% of its orbital.", "At a charge of +1 the defect can capture an electron from the conduction-band bottom, which frees 3.67 eV. The atoms then move, by 3.9 amu^½ Å in mass-weighted distance, and give 1.30 eV to phonons, so the emission peaks at 2.36 eV. Of that relaxation, 0.36 eV is the correction for the cell's size, mostly for the ions' polarisation beyond it. The motion and its forces are only those within the cell. By the forces that set off that motion, the phonons' mean energy is 47 meV, and so the Huang–Rhys factor is 27. That makes the band 0.58 eV wide at half its height in the cold, and 0.69 eV at 300 K. The two states' parabolas cross 1.1 eV up, which is the classical barrier to capture without light. Any error in HSE06's gap passes into these energies. Stiff modes rule the phonons' mean energy, so the Huang–Rhys factor is a lower bound. This isn't the light of a transition within Gd's own d or f shells, which wasn't calculated. The electron is taken from its band's edge, though by this method it first traps itself in this crystal, by 0.84 eV, which would lower the zero-phonon line by as much. In our tests in GaN, this method's emission peaks were 0.15 to 0.9 eV too low.", "In VASP the 4f electrons of Gd are held in the core, so any band edge, level or trapping that they would bring is left out.", "At a charge of +3 the last hole lies on the host, is repelled by the defect, and is bound by less than the valence-band top moves from r²SCAN to HSE06, so that charge isn't counted. By this method a hole also traps itself in the perfect crystal, by 0.69 eV, so no more than the rest of its depth binds it to the defect. Whether a charge more positive than +2 is stable isn't known, since that turns on an energy that this method can't give.", "O₂ is taken as no richer than at 1000 K and 1 bar, and all else is at 0 K. With the Fermi level near enough to the valence-band top its energy is below zero, so it would form until it had pushed the Fermi level back.", "By this method, the last hole at a charge of +2 is bound hardly more deeply, if at all, than one that traps itself in the perfect crystal, which gains 0.69 eV with its self-interaction avoided. So it may belong or pass to the host, and that charge may not be stable. The charge +1 is stable by only 0.06 eV, which is within this method's error, so it may not be stable at all. An electron that might trap itself beside it wasn't sought. This Gd has no valence electron left to give once the defect's charge is 0, so at +2 the further holes are on the host's atoms. Only the nearest neighbours are listed, so longer bonds may be left out. In such a compound of W, HSE06's gap may be too wide as well as too narrow, and the levels' depths err with it. The edges' error also passes into the formation energies of charged states, and of those with a shallow or localised carrier.", "With two or more holes, this defect may have a lower structure than the search found, since the atoms around it can then bond or move in more ways than were tried. So the values that this is likeliest to change aren't given, and the others are for the structures that were found."]}, "run_times": {"this_property": ["Our DFT code, r²SCAN single point, 7 runs: from 10 s (19 atoms, 54 k-points) to 96 s (57 atoms, 1 k-point, spin-polarised) on 4 vCPUs, summing to 6.3 min.", "Our DFT code, HSE06 single point with band energies (19 atoms, 3×3×3 k-mesh, bands at 3 k-points): 98 s on 16 vCPUs (AMD EPYC).", "Our DFT code, r²SCAN single point with band energies (19 atoms, 81 k-points, bands at 4 k-points): 17 s on 4 vCPUs (AMD EPYC).", "Our DFT code, r²SCAN DFPT Γ-point phonons, permittivity and Born charges with their ground state (19 atoms, 54 k-points, further k-points of its own for the field's response): 55 s on 16 vCPUs (AMD EPYC).", "pydefect, finite-size charge corrections, 30 runs: 2 to 4 s each on 4 vCPUs, summing to 77 s.", "Its runs, timed or not, include those on the perfect crystal, and any on an element, but not those behind its hull of competing phases."]}}